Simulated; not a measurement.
{"formula": "AgPbF4", "space_group": "I4/mcm", "property": "altermagnetism and spin splitting", "method": {"name": "r²SCAN", "program": "dft", "known_error": "Its classing of a given order agreed with a second analysis for all 137 antiferromagnets in our tests, so it is as sure as the calculated order and structure."}, "notes": ["These values belong to the calculated collinear order, which may well not be the real one, and another order would have others.", "The values leave out spin–orbit coupling.", "The remaining notes are on the crystal's structure and ground state.", "r²SCAN can choose the wrong magnetic order, or give one to a crystal that really has none."], "caution": "The crystal's structure or ground state is in some doubt; see the notes after the results.", "structure": {"cell": {"a": 5.794, "c": 11.323}, "sites": [["Ag", "4d", 0, 0.5, 0], ["Pb", "4a", 0, 0, 0.25], ["F", "16l", 0.1869, 0.6869, 0.1271]], "relaxed_in": "r²SCAN", "starting_structure": "a calculated one, made by putting other elements into a structure from the Materials Project or the Crystallography Open Database and relaxing it with the learned potential PET-OMat"}, "values": {"is_altermagnet": false, "largest_spin_moment_within_a_sphere_μB": 0.56, "best_other_order_less_best_altermagnet_meV_per_magnetic_atom": -5.2}, "ground_state": {"method": "r²SCAN", "program": "dft", "energy_above_hull_meV_per_atom": 0, "magnetic_order": "antiferromagnetic"}, "notes_on_the_results": {"notes": ["In the calculated order, spins are opposed in half of the Ag–Ag pairs at 4.10 Å and in none at 5.66 Å. The real crystal's pattern can be another.", "It isn't an altermagnet, since a translation takes one spin's atoms to the other's, which makes the two spins' bands the same at every k-point. Of the orders that were searched, the best altermagnet lies 5.2 meV per Ag higher. That compares the best order of each sort on the structure and k-points of the search's rougher runs, and so leaves out what each gains by relaxing.", "The remaining notes are on the crystal's structure and ground state.", "Without a U, the gap in r²SCAN of a compound with moments on an open d shell can be several times too narrow."]}}